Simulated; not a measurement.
{"formula": "Ni5CuGa3", "space_group": "P6_3/mcm", "property": "optical response and colour of a metal", "method": {"name": "r²SCAN", "program": "dft", "known_error": "In our tests on 21 metals, its reflectance near 633 nm missed the measured one by 4 percentage points in the median, but by 19 to 28 in copper, TiN and AuAl₂, and in an earlier test by 38 in VN."}, "notes": ["The spectrum is that of independent particles, without local fields or spin–orbit coupling. The free electrons' damping isn't calculated, but taken as 0.1 eV. The transitions between bands are smeared by 0.1 eV, and their lifetimes, which would smooth peaks and dips, are left out.", "A reflectance is a flat surface's at normal incidence, and the colour is that of its mirror reflection in daylight. They and ε are means over polarisations. The film is free-standing and has that mean ε, and the sunlight is AM1.5G. The sphere is far smaller than the wavelength, and a value for a range is a mean over photon energy.", "The lowest plasmon is taken as the first energy at which ε₁ rises through zero with an ε₂ under 2, or under 5 if that zero is sharp. The strongest peak of energy loss can lie far higher. Over 8 eV ε₁ often grazes zero, so the plasmon can be many eV wide, and another zero could have counted. Its energy hasn't been tested against measurement."], "values": {"unscreened_plasma_energy_of_free_electrons_eV": 4.34, "least_unscreened_plasma_energy_over_polarisations_eV": 4.1, "polarisation_of_plasmon_and_onset": "none, as they are those of the mean ε", "lowest_plasmon_eV": 14.89, "interband_onset_eV": null, "reflectance_percent": {"450 nm": 38, "550 nm": 47, "633 nm": 57, "650 nm": 59}, "permittivity_at_633_nm": {"ε1": -5.9, "ε2": 11}, "interband_ε2": {"0.5 eV": 85, "0.75 eV": 47, "1 eV": 30, "1.25 eV": 23, "1.5 eV": 18, "2 eV": 10, "3 eV": 9.3, "5 eV": 8.7}, "plasmonic_quality_−ε1/ε2_at_633_nm": 0.53, "colour_CIELAB": {"L*": 75, "a*": 4, "b*": 10, "C*": 11}, "sunlight_absorbed_by_an_opaque_piece_percent": 39, "daylight_through_a_10_nm_film_percent": 40, "width_of_hyperbolic_range_eV": 0.0, "absorption_of_a_small_sphere_in_water_um2_per_um3": {"400 to 700 nm": 24, "700 to 1350 nm": 5.7}, "mean_interband_ε2_from_800_to_2500_nm": 36}, "structure": {"cell": {"a": 6.973, "c": 4.96}, "sites": [["Ni", "4d", "1/3", "2/3", 0], ["Ni", "6g", 0.3143, 0, 0.25], ["Cu", "2b", 0, 0, 0], ["Ga", "6g", 0.646, 0, 0.25]], "relaxed_in": "r²SCAN", "starting_structure": "a calculated one from the Alexandria database"}, "ground_state": {"method": "r²SCAN", "program": "dft", "energy_above_hull_meV_per_atom": 35, "magnetic_order": "none"}, "notes_on_the_results": {"notes": ["The free electrons' plasma energy is 4.34 eV (4.5 across c and 4.1 along c). The mean ε₁ first rises through zero at 2.61 eV, but with an ε₂ of 9.1 that is too damped to count as a plasmon. The lowest zero that is sharp, or has little loss, is the plasmon at 14.89 eV.", "Up to 8 eV, the mean ε₂ of the transitions between bands has a local peak of 11 at 5.4 eV. It is already over 1 at 0.3 eV, the lowest energy that is looked at, so no onset is given. A clear window, in which it stays under 1 just above the plasmon, is looked for only where the plasmon lies under 5 eV.", "At 633 nm, depending on the polarisation, it reflects 60% across c and 52% along c, a contrast of 8 points.", "The absorption of a small sphere of it in water has no strong, clear peak between 0.5 and 5 eV. The sphere's plasmon needs ε₁ near −3.5 and a small ε₂.", "From 5.43 eV to 5.76 eV, ε₁ is negative for one polarisation and positive for another, and that is the widest of several such stretches. But to count as hyperbolic it has to be larger in size than ε₂ in both, and no such range is 0.05 eV wide. Within that stretch it comes nearest at 5.59 eV, where ε is −0.59 + 9.2i across c and 0.77 + 11i along c."]}, "run_times": {"this_property": ["r²SCAN single point with independent-particle optics (18 atoms, 441 k-points, 268 bands, k·p interpolation between the k-points): 6.3 min on 4 vCPUs (Intel Xeon)."]}}